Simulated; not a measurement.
{"formula": "CrBr3", "space_group": "R-3", "property": "the electronic and static permittivities, Born charges and optical vibrations at Γ", "method": {"name": "the dielectric response, starting from the crystal as relaxed in B3LYP", "program": "our DFT code", "run_in": "B3LYP", "as_run": ["Our DFT code calculated the response to a field and the vibrations at Γ by perturbation theory in B3LYP, for the relaxed crystal, in its magnetic order. The force constants come from a coarser k-mesh than usual, on which soft polar vibrations come out too soft."], "by_quantity": ["birefringence: B3LYP, of the electrons alone, at long wavelengths; in size", "refractive index: B3LYP, of the electrons alone, at long wavelengths"], "in_general": "Perturbation theory gives the electronic permittivity and, except in most magnets, the Born charges. Where it can't take the ground state's functional, another stands in. Harmonic vibrations give the ions' part. Against measurements, r²SCAN's electronic permittivity was typically 5% off (HSE06's 2%), at worst 31% high or 66% low, and the top frequency 3%. Across 120 crystals, r²SCAN's static permittivity was typically 4% off below 20, and 21% above. Our DFT code gives the electrons' response and force constants. A repeat uses VASP. Our own scripts take slopes where runs give only forces or Berry phases, impose symmetry and sum rules, find the modes, and apply Gonze and Lee's formulas.", "caveats": ["It is sometimes given in P3, a subgroup of this structure's R-3."]}, "notes": ["Our DFT code calculated the response to a field and the vibrations at Γ by perturbation theory in B3LYP, for the relaxed crystal, in its magnetic order. The force constants come from a coarser k-mesh than usual, on which soft polar vibrations come out too soft."], "caution": "Some of these results are doubtful; see the notes after them.", "values": {"electronic_permittivity": 2.74, "static_permittivity": 3.6, "refractive_index": 1.654, "birefringence": 0.465, "lowest_optical_vibration_at_Γ_in_cm⁻¹": 65, "highest_vibration_at_Γ_without_the_longitudinal_shift_in_cm⁻¹": 298, "highest_vibration_at_Γ_with_the_longitudinal_shift_in_cm⁻¹": 301}, "structure": {"cell": {"a": 6.533, "c": 30.946}, "sites": [["Cr", "6c", 0, 0, 0.1667], ["Br", "18f", -0.028, 0.3053, 0.1199]], "relaxed_in": "B3LYP", "starting_structure": "a measured one from the Crystallography Open Database"}, "notes_on_the_results": {"notes": ["Electronic permittivity ε∞, with the ions held: 3.22 in the plane of a and b and 1.77 along c, with a mean of 2.74. Well below the gap and above the vibrations, the mean gives a refractive index of 1.654, and the birefringence is 0.465, with the lower index for a field along c.", "Born charges in e, as means over directions: Cr +2.32 (principal values +0.72, +3.12 and +3.12), Br −0.77 (principal values −1.68, −0.59 and −0.04).", "Static permittivity, with the ions free and the cell held: 4.48 in the plane of a and b and 1.81 along c, with a mean of 3.59. Of the 0.85 that the ions add to the mean, 0.75 comes from the vibration at 232 cm⁻¹ (kinetic energy 78% Cr and 22% Br) and 0.09 from that at 145 cm⁻¹ (100% Br). The polar vibrations' mean frequency, weighted by what each adds and taken over inverse squares, is 216 cm⁻¹.", "Optical vibrations at Γ, without the longitudinal shift, in cm⁻¹: 65 (×2), 72*, 92, 101* (×2), 117, 133 (×2), 144 (×2), 145* (×2), 172, 173, 213, 232* (×2), 258 (×2), 298*. Those marked * are infrared-active. The lowest one's kinetic energy is 100% Br, and the highest one's 80% Cr and 20% Br. With the field that a long polar wave brings, the highest frequency in any direction is 301 cm⁻¹."], "on_the_method": {"caveats": ["Its layers, chains or molecules are all but unbound in this functional, so its volume probably depends on where the relaxation stopped."]}}, "run_times": {"this_calculation": ["Our DFT code, B3LYP DFPT Γ-point phonons with their ground state (8 atoms, 16 k-points, spin-polarised): 11 min on 32 vCPUs (AMD EPYC).", "Our DFT code, B3LYP single point (8 atoms, 16 k-points, spin-polarised): 16 s on 16 vCPUs (AMD EPYC).", "Our DFT code, B3LYP DFPT permittivity and Born charges with their ground state, 2 runs (8 atoms, spin-polarised): 5.8 min (16 k-points) and 20 min (49 k-points) on 32 vCPUs (AMD EPYC).", "Together these used 20 vCPU-hours."]}}